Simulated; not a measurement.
{"formula": "Au2InAsSe4", "space_group": "P1", "property": "effective masses", "method": {"name": "r²SCAN+rVV10 without spin–orbit coupling or phonons, as the bare bands' conductivity masses, averaged over each edge's carriers at 300 K", "program": "The DFT code and BoltzTraP2 26.3.1", "known_error": "In our tests against HSE06 with spin–orbit coupling, r²SCAN's mean masses were 8% off for the electrons of 12 semiconductors and 13% off for the holes of nine, which were mostly too light."}, "notes": ["A carrier's mass is the harmonic mean over directions.", "The distance to the next band is the least at one k-point, among the states within 0.1 eV of the edge.", "Spin–orbit coupling on its heavy atoms can change the masses markedly.", "Coordinates of k are in the reciprocal axes of the conventional cell."], "caution": "Some of these results are doubtful; see the notes after them.", "structure": {"cell": {"a": 6.412, "b": 6.325, "c": 6.739, "alpha": 61.45, "beta": 85.86, "gamma": 59.9}, "sites": [["Au", "1a", 0, 0, 0], ["Au", "1a", 0.079, 0.4827, 0.5788], ["In", "1a", 0.2827, 1.007, 0.5281], ["As", "1a", 0.5352, 0.4963, 0.2835], ["Se", "1a", 0.1782, 0.6728, 0.8487], ["Se", "1a", 0.5399, 0.1632, 0.6807], ["Se", "1a", 0.6528, 0.7783, 0.3449], ["Se", "1a", 0.9199, 0.3078, 0.1521]], "relaxed_in": "r²SCAN+rVV10", "starting_structure": "a calculated one from the Alexandria database"}, "values": {"electron_mass_mₑ": 0.43, "electron_masses_by_direction_mₑ": {"at 7° from a": 0.28, "at 10° from c": 0.34, "at 8° from the normal to the ac plane": 2.2}, "electron_density_of_states_mass_mₑ": 0.86, "effective_density_of_conduction_states_at_300_K_per_cm3": 2e+19, "conduction_bottom_at": "near k = (−0.48, 0.11, 0.49)", "distance_to_the_next_conduction_band_eV": 0.84, "hole_mass_mₑ": 0.92, "hole_masses_by_direction_mₑ": {"at 20° from [101]": 0.51, "at 9° from [11−1]": 1.0, "at 6° from [1−10]": 3.2}, "hole_density_of_states_mass_mₑ": 1.6, "effective_density_of_valence_states_at_300_K_per_cm3": 5.1e+19, "valence_top_at": "near k = (0.07, 0.4, 0.44)", "distance_to_the_next_valence_band_eV": 0.47}, "ground_state": {"method": "r²SCAN+rVV10", "program": "dft", "energy_above_hull_meV_per_atom": 122, "magnetic_order": "none"}, "notes_on_the_results": {"notes": ["HSE06 puts the valence top at zone-boundary point k = (0, 0.5, 0.5), so the holes' masses may differ from these.", "The remaining notes are on the crystal's structure and ground state.", "The crystal's relaxation moved far from the starting structure.", "At its size, the gap in r²SCAN+rVV10 is typically 20 to 40% too narrow, by our tests, and can be under half the real one."]}, "run_times": {"this_property": ["r²SCAN+rVV10 single point with band energies, 5 runs (8 atoms, 5×5×5 k-mesh): from 11 s (bands at 248 k-points) to 46 s (bands at 283 k-points) on 16 vCPUs, summing to 2.6 min.", "r²SCAN+rVV10 single point with band energies (8 atoms, 5×5×5 k-mesh, bands at 2 k-points): 36 s on 4 vCPUs (Intel Xeon).", "BoltzTraP2, band interpolation and Boltzmann transport (8 atoms, 2 bands, 639 irreducible k-points): 9 s on 4 vCPUs (Intel Xeon).", "Together these used 45 vCPU-minutes."]}}